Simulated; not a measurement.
{"formula": "TlBiCl4", "space_group": "C2/c", "property": "band gap", "method": {"name": "HSE06, without phonons or spin–orbit coupling, but for the values that name the coupling", "program": "dft", "known_error": "In our tests on ten halides of Tl or Pb, HSE06 without spin–orbit coupling missed the measured gap by 0.3 eV on average, either way."}, "notes": ["HSE06's band edges were sought on its k-mesh, at points where the ground state's bands lie at or near their edges, and where its own levels pointed to a narrower gap. So a place that symmetry doesn't fix is usually taken from those bands, and is only rough.", "The change that spin–orbit coupling makes to the gap is from HSE06 made self-consistent with it.", "In our tests on five halides of Tl or Pb, HSE06's gap with the coupling was 0.4 to 1.0 eV narrower than the measured one.", "Coordinates of k are in the reciprocal axes of the conventional cell."], "caution": "The crystal's structure or ground state is in some doubt; see the notes after the results.", "values": {"band_gap_eV": 4.04, "gap_type": "indirect", "valence_top_at": "Γ", "conduction_bottom_at": "near k = (0.38, 1, 0.05)", "least_direct_gap_eV": 4.26, "least_direct_gap_at": "zone-boundary point k = (0, 1, 0)", "band_gap_with_spin_orbit_eV": 3.22, "least_direct_gap_with_spin_orbit_eV": 3.42}, "structure": {"cell": {"a": 7.14, "b": 18.545, "c": 6.088, "beta": 104.69}, "sites": [["Tl", "4e", 0, 0.1849, 0.25], ["Bi", "4e", 0, 0.4268, 0.25], ["Cl", "8f", 0.2249, 0.451, 0.6758], ["Cl", "8f", 0.2413, 0.3276, 0.1872]], "relaxed_in": "r²SCAN+rVV10", "starting_structure": "a calculated one from the Open Quantum Materials Database"}, "ground_state": {"method": "r²SCAN+rVV10", "program": "dft", "energy_above_hull_meV_per_atom": 64, "band_gap_eV": 3.5, "band_gap_with_spin_orbit_eV": 2.72, "magnetic_order": "none"}, "notes_on_the_results": {"notes": ["The remaining notes are on the crystal's structure and ground state.", "The crystal's relaxation moved far from the starting structure."]}, "run_times": {"this_property": ["HSE06 single point with band energies, 2 runs (12 atoms): 13 s (15 k-points, bands at 8 k-points) and 14 s (12 k-points, bands at 2 k-points) on 16 vCPUs.", "HSE06+SOC single point with band energies (12 atoms, 12 k-points, bands at 2 k-points): 1.9 min on 16 vCPUs (Intel Xeon).", "Together these used 38 vCPU-minutes."]}}